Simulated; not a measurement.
{"formula": "NiMnO(BO3)", "space_group": "Pc", "property": "band gap and magnetic moments under pressure", "method": {"name": "r²SCAN+U (U = 2.4 eV on Ni and 1.7 eV on Mn), from cells of slightly less and more volume with the shape and atoms relaxed, at 0 K", "program": "dft", "known_error": "In our tests of r²SCAN on nine mostly stiff crystals without moments, the gap's dE/d ln V was on average 1.0 eV from the measured one and its dE/dP 7 meV per GPa, though a soft crystal's error per GPa can be many times that, and those tests say nothing of a magnet's slopes."}, "notes": ["The remaining notes are on the crystal's structure and ground state.", "In our tests on oxides, the gap in r²SCAN with a U missed measured ones by 0.5 eV on average, and was about as often too wide as too narrow.", "r²SCAN+U can choose the wrong magnetic order, or give one to a crystal that really has none."], "caution": "Some of these results are doubtful; see the notes after them.", "values": {"gap_slope_with_pressure_meV_per_GPa": -1.8, "gap_slope_with_log_volume_eV": 0.28, "least_direct_gap_slope_with_log_volume_eV": -0.44, "log_moment_slope_with_log_volume": 0.19, "hydrostatic_bulk_modulus_GPa": 155}, "structure": {"cell": {"a": 3.145, "b": 9.246, "c": 9.207, "beta": 92.96}, "sites": [["Ni", "2a", 0, 0.0518, 0], ["Ni", "2a", 0.0139, 0.3165, 0.5122], ["Mn", "2a", 0.5036, 0.4465, 0.784], ["Mn", "2a", 0.5066, 0.1802, 0.2734], ["B", "2a", 0.0348, 0.3711, 0.0535], ["B", "2a", 0.5128, 0.1297, 0.7361], ["O", "2a", 0.0646, 0.4981, 0.1332], ["O", "2a", 0.0682, 0.2403, 0.1222], ["O", "2a", 0.4836, 0.1233, 0.8806], ["O", "2a", 0.5033, 0.3702, 0.3727], ["O", "2a", 0.5252, 0.2634, 0.6637], ["O", "2a", 0.5284, 0.0031, 0.6536], ["O", "2a", 0.9716, 0.3806, 0.9065], ["O", "2a", 0.9755, 0.135, 0.3966]], "relaxed_in": "r²SCAN+U (U = 2.4 eV on Ni and 1.7 eV on Mn)", "starting_structure": "a guess, made by putting other elements into another crystal's structure, and relaxing or resizing it with learned potentials"}, "ground_state": {"method": "r²SCAN+U", "program": "dft", "energy_above_hull_meV_per_atom": 8, "band_gap_eV": 0.7, "magnetic_order": "antiferromagnetic"}, "notes_on_the_results": {"notes": ["With 2% less and more volume (steps of 0.02 in ln V), and the shape and atoms relaxed, in the same magnetic order, the pressure changes by +3.29 and −2.93 GPa, which is a bulk modulus of 155 GPa. Each 1% of volume changes a by 0.55%, b by 0.17% and c by 0.29%, and the angles too.", "The r²SCAN+U gap changes by −3 meV when squeezed and by +8 meV when stretched, so dE/d ln V is 0.28 eV and dE/dP is −1.8 meV per GPa. The two sides differ, so that slope is rough.", "The least direct gap changes by +10 meV when squeezed and by −7 meV when stretched, so its dE/d ln V is −0.44 eV and its dE/dP is 2.8 meV per GPa.", "The integral of the spin density's size, which is 0.87 μB per atom, changes by −0.38% when squeezed and by +0.37% when stretched, so d ln m/d ln V is 0.19.", "A slope of under 1 eV in the volume is within the method's error, so even its sign is unsure."]}, "run_times": {"this_property": ["r²SCAN+U relaxation in a fixed cell, 7 runs (56 atoms, 72 k-points, spin-polarised): from 2.8 min (6 steps) to 6.6 min (4 steps) on 16 vCPUs, summing to 31 min.", "r²SCAN+U single point with band energies, 3 runs (56 atoms, 72 k-points, bands at 39 k-points, spin-polarised): 84 s to 2.0 min each on 16 vCPUs, summing to 5.0 min.", "Together these used 9.7 vCPU-hours."]}}